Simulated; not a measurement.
{"formula": "KAuTe3", "space_group": "C2/c", "property": "Mössbauer parameters", "of": {"nucleus": "197Au"}, "method": {"name": "r²SCAN+rVV10", "program": "dft", "known_error": "Those of linear gold(I) were 11 to 38% too small, and those of square-planar gold(III) up to 1.9 mm/s off, most of all where the measured one is near zero."}, "notes": ["Spin–orbit coupling is left out, which can move the gradients at and beside Au and Te. In our tests it moved some heavy elements' by next to nothing, and Bi's in Bi₂Se₃ by over half.", "The line was fitted to shifts from −1.47 to +2.45 mm/s, so one outside that range may be further off.", "The remaining notes are on the crystal's structure and ground state.", "Without spin–orbit coupling, a narrow gap in r²SCAN+rVV10 of a compound of Sb, Te, Hg or Tl can be too wide as well as too narrow."], "values": {"sites": {"Au": {"isomer_shift_mm_per_s": null, "quadrupole_splitting_mm_per_s": -4.62, "Vzz_1e21_V_per_m2": -43.5, "asymmetry": 0.04, "Vzz_axis": "towards a neighbouring Te"}}}, "structure": {"cell": {"a": 7.094, "b": 11.762, "c": 8.221, "beta": 99.48}, "sites": [["K", "4e", 0, 0.1799, 0.25], ["Au", "4e", 0, 0.4558, 0.25], ["Te", "4e", 0, 0.7865, 0.25], ["Te", "8f", 0.2504, 0.4379, 0.0521]], "relaxed_in": "r²SCAN+rVV10", "starting_structure": "a calculated one, made by putting other elements into a structure from the Materials Project or the Crystallography Open Database and relaxing it with the learned potential PET-OMat"}, "ground_state": {"method": "r²SCAN+rVV10", "program": "dft", "energy_above_hull_meV_per_atom": 31, "magnetic_order": "none"}, "notes_on_the_results": {"notes": ["The parameters are for atoms at rest. Velocities are for the γ ray of 77.3 keV. The splitting has the sign of eQVzz, for the ground level's tabulated quadrupole moment Q of +547 mb (Stone, IAEA, INDC(NDS)-0833, 2021).", "At Au the isomer shift comes out as +2.95 mm/s.", "By Löwdin's projections in the DFT code, Au's d orbitals hold 9.72 electrons, and dxy + dx²−y² − (dxz + dyz)/2 − dz² is +0.16, with z along the axis of Vzz. These counts move charge from anions to cations, so they compare only between sites with like neighbours, and to about 0.03 electron. A positive imbalance makes Vzz more positive, but uneven p orbitals, which aren't counted, often outweigh it.", "The isomer shift is against a source in Pt, from the density at the nucleus by a straight line that is fitted to the measured shifts of 12 sites. It misses those by nearly a fifth of their range, so the shift isn't given as a value."]}, "run_times": {"this_property": ["r²SCAN+rVV10 single point with electric field gradients (10 atoms, 128 k-points): 14 s on 4 vCPUs (Intel Xeon).", "r²SCAN+rVV10 single point (10 atoms, 128 k-points): 10 s on 16 vCPUs (Intel Xeon).", "Together these used 3.6 vCPU-minutes."]}}